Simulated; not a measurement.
{"formula": "CoPd4Pt5", "space_group": "P4/mmm", "property": "optical response and colour of a metal", "method": {"name": "r²SCAN", "program": "dft", "known_error": "In our tests on 21 metals, its reflectance near 633 nm missed the measured one by 4 percentage points in the median, but by 19 to 28 in copper, TiN and AuAl₂, and in an earlier test by 38 in VN."}, "notes": ["The spectrum is that of independent particles, without local fields or spin–orbit coupling. The free electrons' damping isn't calculated, but taken as 0.1 eV. The transitions between bands are smeared by 0.1 eV, and their lifetimes, which would smooth peaks and dips, are left out.", "A reflectance is a flat surface's at normal incidence, and the colour is that of its mirror reflection in daylight. They and ε are means over polarisations. The film is free-standing and has that mean ε, and the sunlight is AM1.5G. The sphere is far smaller than the wavelength, and a value for a range is a mean over photon energy.", "These are the figures of the magnetic order that is given, and can change much with that order. The plasma energy and colour can be far off if the moments are false.", "The lowest plasmon is taken as the first energy at which ε₁ rises through zero with an ε₂ under 2, or under 5 if that zero is sharp.", "The remaining notes are on the crystal's structure and ground state.", "r²SCAN puts the magnetic metals Cr, Fe and Co too low in energy beside many of their compounds, so one that has been made can seem unstable, most of all where that element is among its competing phases.", "r²SCAN can give a metal moments that are too large, or that the real one lacks, and can choose the wrong order."], "structure": {"cell": {"a": 2.742, "c": 19.604}, "sites": [["Co", "1a", 0, 0, 0], ["Pd", "2g", 0, 0, 0.1943], ["Pd", "2g", 0, 0, 0.3983], ["Pt", "1d", 0.5, 0.5, 0.5], ["Pt", "2h", 0.5, 0.5, 0.0903], ["Pt", "2h", 0.5, 0.5, 0.2968]], "relaxed_in": "r²SCAN", "starting_structure": "a calculated one from the Alexandria database"}, "values": {"unscreened_plasma_energy_of_free_electrons_eV": 6.36, "least_unscreened_plasma_energy_over_polarisations_eV": 4.97, "polarisation_of_plasmon_and_onset": "across c", "lowest_plasmon_eV": null, "interband_onset_eV": null, "reflectance_percent": {"450 nm": 68, "550 nm": 72, "633 nm": 76, "650 nm": 76}, "permittivity_at_633_nm": {"ε1": -21, "ε2": 21}, "interband_ε2": {"0.5 eV": 129, "0.75 eV": 74, "1 eV": 51, "1.25 eV": 38, "1.5 eV": 31, "2 eV": 20, "3 eV": 12, "5 eV": 4.6}, "plasmonic_quality_−ε1/ε2_at_633_nm": 0.98, "colour_CIELAB": {"L*": 88, "a*": 1, "b*": 4, "C*": 4}, "sunlight_absorbed_by_an_opaque_piece_percent": 23, "daylight_through_a_10_nm_film_percent": 19, "width_of_hyperbolic_range_eV": 0.0, "absorption_of_a_small_sphere_in_water_um2_per_um3": {"400 to 700 nm": 12, "700 to 1350 nm": 2.4}, "mean_interband_ε2_from_800_to_2500_nm": 58}, "ground_state": {"method": "r²SCAN", "program": "dft", "energy_above_hull_meV_per_atom": 10, "magnetic_order": "ferromagnetic"}, "notes_on_the_results": {"notes": ["The free electrons' plasma energy is 6.36 eV (6.9 across c and 5.0 along c). The plasmon is given for light polarised across c, where the crystal conducts best. That polarisation's ε₁ first rises through zero at 7.82 eV, but with an ε₂ of 2.9 that is too damped to count as a plasmon. With such a loss a zero counts only if its width is under a fifth of its energy, and this one's width is 7.16 eV. That polarisation has no plasmon up to 24 eV.", "For light polarised across c, the ε₂ of the transitions between bands is already over 1 at 0.3 eV, the lowest energy that is looked at, so no onset is given.", "The absorption of a small sphere of it in water has no strong, clear peak between 0.5 and 5 eV, but rises to 114 μm² per μm³ by 5 eV. The sphere's plasmon needs ε₁ near −3.5 and a small ε₂.", "From 7.25 eV to 7.81 eV, ε₁ is negative for one polarisation and positive for another. But to count as hyperbolic it has to be larger in size than ε₂ in both, and no such range is 0.05 eV wide. Within that stretch it comes nearest at 7.55 eV, where ε is −0.21 + 3.1i across c and 0.20 + 2.9i along c."]}, "run_times": {"this_property": ["r²SCAN single point with independent-particle optics (10 atoms, 676 k-points, 338-point k-mesh for the optics, 193 bands, k·p interpolation between the k-points, spin-polarised): 92 s on 16 vCPUs (AMD EPYC)."]}}